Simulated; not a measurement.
{"formula": "CsLiUSe3", "space_group": "Cmcm", "property": "magnetic ground state among collinear orders", "method": {"name": "r²SCAN+rVV10", "program": "dft", "known_error": "On compounds of Ce, Yb and the actinides in our tests, it told rightly whether a magnet has a net moment or is an antiferromagnet in 29 of 41, and gave moments to 30 of 43 that have no magnetic order. Its competing phases and elements may have used any of our builds. Put on one zero, their energies agreed within 0.13 meV per atom in nine of ten, but about one magnetic run in fifty ended in another state."}, "notes": ["The moments are spins alone, and a site's is that within a sphere whose radius is about 0.4 of its atom's shortest bond.", "A label such as Se1 counts that element's sites, in the structure's order.", "The values with spin–orbit coupling rest on a further run, with no atom moved and the spins started along c. All the others leave it out. A small change in an actinide's spin doesn't show that the coupling matters little.", "A partly filled 5f shell has several states in r²SCAN, and a calculation can end in one that is up to 0.1 eV per atom above the lowest, with another gap and another ranking of the magnetic orders.", "The moments on uranium are the spins alone, without the orbital moment, which opposes the spin and is usually as large or larger. The real moments on uranium, and their order, may be quite different, or they may vanish.", "r²SCAN puts the filled 5f levels of uranium too high and the empty ones too low, so the real gap may be much wider than r²SCAN's.", "With spin–orbit coupling a gap in r²SCAN+rVV10 is usually too narrow, so it needn't be nearer the real one than the gap without."], "caution": "Some of these results are doubtful; see the notes after them.", "structure": {"cell": {"a": 4.275, "b": 15.264, "c": 11.007}, "sites": [["Cs", "4c", 0, 0.2601, 0.25], ["Li", "4c", 0, 0.5399, 0.25], ["U", "4a", 0, 0, 0], ["Se", "4c", 0, 0.9513, 0.25], ["Se", "8f", 0, 0.3812, 0.5483]], "relaxed_in": "r²SCAN+rVV10", "starting_structure": "a calculated one from the Open Quantum Materials Database"}, "values": {"magnetic_order": "antiferromagnetic", "kind_of_order_is_decided_in_this_method": true, "net_moment_μB_per_formula_unit": 0.0, "site_moments_μB": {"U": [1.99, -1.99], "Se1": [0.04, -0.04]}, "with_spin_orbit": {"sizes_of_spin_moments_μB": {"U": 1.86}}, "without_it_on_the_same_k_points": {"sizes_of_spin_moments_μB": {"U": 1.99}}, "list_of_orders": [{"order": "the ground state's order (spins opposed in all of the U–U pairs at 4.27 Å, none at 5.50 Å and half at 7.92 Å)", "energy_meV_per_magnetic_atom": -17.6}, {"order": "spins opposed in all of the U–U pairs at 4.27 Å, half at 5.50 Å and half at 7.92 Å", "energy_meV_per_magnetic_atom": -15.0}, {"order": "spins opposed in all of the U–U pairs at 4.27 Å, all at 5.50 Å and half at 7.92 Å", "energy_meV_per_magnetic_atom": -12.4}, {"order": "spins opposed in none of the U–U pairs at 4.27 Å, half at 5.50 Å and none at 7.92 Å", "energy_meV_per_magnetic_atom": -0.7}, {"order": "parallel spins", "energy_meV_per_magnetic_atom": 0}]}, "ground_state": {"method": "r²SCAN+rVV10", "program": "dft", "energy_above_hull_meV_per_atom": 0}, "notes_on_the_results": {"notes": ["By their coarse meshes of k-points, the list's energies can be several meV off.", "Spins are opposed in all of the U–U pairs at 4.27 Å and in none at 5.50 Å. The spins form alternating (110) layers, 4.1 Å apart. The pairs that Se bridges at over 140° are U–Se–U at 5.50 Å (150°), all parallel.", "This is the lowest state found from ten collinear starts. The list's distances and energies, per U, are from rougher runs with fewer k-points, on the structure relaxed from parallel spins. With the two compared states relaxed and with the full k-points, this state lies 19.3 meV per U below parallel spins. The list leaves out further states, from +0.4 up. In the list, the state at 0 is a metal.", "In its magnetic order, a distortion shifts atoms by up to 0.01 Å, which is averaged out in the structure that is given.", "The ground state's band edges weren't searched for again with spin–orbit coupling, so its gap with that may be too wide."]}}